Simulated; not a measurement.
{"formula": "As2Se2S", "space_group": "C2/m", "property": "point defect", "of": {"defect": "N on Se's site", "site": ["Se", "4i", 0.2672, 0, 0.3302]}, "method": {"name": "r²SCAN+rVV10 supercell at one k-point, searched from several starting structures in PBEsol, corrected for its size, and set against HSE06's band edges", "program": "VASP 6.6.1, with our DFT code for the band edges and the permittivity, and pydefect 0.10.1 for the correction", "known_error": "Twenty-four acceptors' levels were 0.26 eV from measured ones on average, and mostly too deep; formation energies were 0.5 eV off for Schottky and Frenkel pairs, nearly all in halides, and a like calculation of neutral oxygen vacancies was 0.8 eV off."}, "notes": ["N₂ is taken as no richer than at 1000 K and 1 bar, and all else is at 0 K."], "caution": "Some of these results are doubtful; see the notes after them.", "structure": {"cell": {"a": 13.73, "b": 3.672, "c": 9.455, "beta": 95.85}, "sites": [["As", "4i", 0.1076, 0, 0.4223], ["As", "4i", 0.2938, 0, 0.8689], ["Se", "4i", 0.2672, 0, 0.3302], ["Se", "4i", 0.4758, 0, 0.7204], ["S", "4i", 0.1431, 0, 0.9568]], "relaxed_in": "r²SCAN+rVV10", "starting_structure": "a calculated one, made by putting other elements into a structure from the Materials Project or the Crystallography Open Database and relaxing it with the learned potential PET-OMat"}, "values": {"host_band_gap_eV": 1.11, "stable_charges": [1, -1], "further_charges_may_be_stable": true, "transition_levels": [{"charges": "+1/-1", "above_valence_band_eV": 0.1, "below_conduction_band_eV": 1.01}], "formation_energy_with_fermi_level_at_valence_band_top_eV": {"+1": 2.6, "-1": 2.79}, "formation_energy_with_fermi_level_in_mid_gap_eV": 2.23, "growth_for_these_energies": {"favours_the_defect": "most", "chemical_potentials_from_elements_at_0_K_eV": {"N": -1.03, "Se": -0.2}, "in_equilibrium_with": ["the phases into which the crystal would decompose, in its place", "N₂ gas at 1000 K and 1 bar", "solid As₂SeS₂ from our own calculations", "solid As₄S₄ from the Materials Project"]}}, "ground_state": {"method": "r²SCAN+rVV10", "program": "our DFT code", "energy_above_hull_meV_per_atom": 36, "magnetic_order": "none"}, "notes_on_the_results": {"notes": ["Charges from +1 to −1 were calculated, in a supercell of 50 atoms whose images lie 9.5 Å apart. There, at one mean-value k-point, away from Γ, VASP relaxed ten defect structures with PBEsol, and then, with r²SCAN+rVV10, the best at each charge that the defect held. A relaxation stops, often at its first step in the second functional, once it is predicted to gain under 4 meV more in the first or 8 meV in the second, and that gain is counted. One that runs out of steps may have up to 50 meV left. The size correction (after Kumagai and Oba) uses a static permittivity of 11 to 180 by axis. Of two sites it is on the one that is lowest at a charge of −1, by 0.18 eV in PBEsol. Its other charges were started only there, and on another site its levels may differ.", "Aligned by the mean electrostatic potential, HSE06's valence-band top lies 0.15 eV below r²SCAN+rVV10's, and its conduction-band bottom 0.18 eV above r²SCAN+rVV10's, whose gap is 0.77 eV with the supercell's settings. Unless it is said below, a deep level stays put while those edges move, so its depth changes by that edge's shift.", "The level (+1/−1) takes more than one electron at once, but there the charge 0 lies 0.09 eV higher by a hydrogen-like estimate, so near that a negative U isn't shown.", "At a charge of −1, it has 3 As at 1.85 to 1.96 Å, where Se had 3 As at 2.44 to 2.70 Å, and lies 0.9 Å off the site. At a charge of +1, it has 3 As at 1.85 to 1.91 Å, where Se had 3 As at 2.44 to 2.70 Å, and lies 1.0 Å off the site, and 2 S atoms have moved 0.9 Å towards the defect's site, and two S have formed a bond of 2.07 Å.", "These energies put the crystal 36 meV per atom above its competing phases of other formulas, so it is taken as level with them, which narrows the chemical potentials' range or fixes them.", "The level (+1/−1) lies so near the valence-band top that the charge +1 may not be stable. Only the nearest neighbours are listed, so longer bonds may be left out.", "The remaining notes are on the crystal's structure and ground state.", "Another structure of this formula, one from our own calculations in space group P1, whose strongest bonds, judged by their lengths, form layers, lies 34 meV per atom below the crystal.", "At its size, the gap in r²SCAN+rVV10 is typically 20 to 40% too narrow, by our tests, and can be under half the real one."]}, "run_times": {"this_property": ["Our DFT code, r²SCAN single point, 2 runs (10 atoms): 9 s (40 k-points) and 16 s (160 k-points) on 4 vCPUs (AMD EPYC).", "Our DFT code, r²SCAN single point with band energies (10 atoms, 108 k-points, bands at 159 k-points): 14 s on 16 vCPUs (AMD EPYC).", "Our DFT code, r²SCAN single point with band energies, 4 runs (10 atoms): from 14 s (108 k-points, bands at 20 k-points) to 19 s (96 k-points, bands at 4 k-points) on 4 vCPUs (AMD EPYC), summing to 66 s.", "Our DFT code, HSE06 single point with band energies (10 atoms, 81 k-points, bands at 10 k-points): 3.9 min on 16 vCPUs (AMD EPYC).", "Our DFT code, r²SCAN DFPT Γ-point phonons, permittivity and Born charges with their ground state (10 atoms, 108 k-points, 525-point k-mesh for the density and further k-points of its own for the field's response): 4.3 min on 16 vCPUs (AMD EPYC).", "Our DFT code, r²SCAN DFPT Γ-point phonons with their ground state (10 atoms, 432 k-points): 2.0 min on 16 vCPUs (AMD EPYC).", "pydefect, finite-size charge corrections, 9 runs: 3 to 4 s each on 4 vCPUs (AMD EPYC), summing to 33 s.", "Its runs, timed or not, include those on the perfect crystal, and any on an element, but not those behind its hull of competing phases."]}}